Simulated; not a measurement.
{"formula": "Sc8FeCo2", "space_group": "C2/m", "property": "altermagnetism and spin splitting", "method": {"name": "r²SCAN", "program": "dft", "known_error": "Its classing of a given order agreed with a second analysis for all 137 antiferromagnets in our tests, so it is as sure as the calculated order and structure."}, "notes": ["In the calculated order, spins are opposed in all of the Co–Co pairs at 4.31 Å and in none at 4.44 Å. The real crystal's pattern can be another.", "The remaining notes are on the crystal's structure and ground state.", "r²SCAN puts the magnetic metals Cr, Fe and Co too low in energy beside many of their compounds, so one that has been made can seem unstable, most of all where that element is among its competing phases.", "r²SCAN can give a metal moments that are too large, or that the real one lacks, and can choose the wrong order."], "caution": "The crystal's structure or ground state is in some doubt; see the notes after the results.", "structure": {"cell": {"a": 15.571, "b": 4.626, "c": 6.214, "beta": 108.88}, "sites": [["Sc", "4i", 0.0971, 0, 0.4511], ["Sc", "4i", 0.1699, 0, 0.9691], ["Sc", "4i", 0.3025, 0, 0.6898], ["Sc", "4i", 0.4679, 0, 0.2052], ["Fe", "2a", 0, 0, 0], ["Co", "4i", 0.3191, 0, 0.3132]], "relaxed_in": "r²SCAN", "starting_structure": "a calculated one from the Alexandria database"}, "values": {"is_altermagnet": false, "largest_spin_moment_within_a_sphere_μB": 1.31}, "ground_state": {"method": "r²SCAN", "program": "dft", "energy_above_hull_meV_per_atom": 88, "magnetic_order": "antiferromagnetic", "kind_of_order_is_decided_in_this_method": false}, "notes_on_the_results": {"notes": ["It isn't an altermagnet, since a translation takes one spin's atoms to the other's, which makes the two spins' bands the same at every k-point. None of the orders that were searched is one.", "The remaining notes are on the crystal's structure and ground state.", "The magnetic order is undecided, since the lowest states are too close to rank with confidence."]}}